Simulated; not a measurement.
{"formula": "TiFeCoZn", "space_group": "Pmmm", "property": "optical response and colour of a metal", "method": {"name": "r²SCAN", "program": "dft", "known_error": "In our tests on 21 metals, its reflectance near 633 nm missed the measured one by 4 percentage points in the median, but by 19 to 28 in copper, TiN and AuAl₂, and in an earlier test by 38 in VN."}, "notes": ["The spectrum is that of independent particles, without local fields or spin–orbit coupling. The free electrons' damping isn't calculated, but taken as 0.1 eV. The transitions between bands are smeared by 0.1 eV, and their lifetimes, which would smooth peaks and dips, are left out.", "A reflectance is a flat surface's at normal incidence, and the colour is that of its mirror reflection in daylight. They and ε are means over polarisations. The film is free-standing and has that mean ε, and the sunlight is AM1.5G. The sphere is far smaller than the wavelength, and a value for a range is a mean over photon energy. The dip is the lowest clear local minimum from 390 to 750 nm, and its place is only rough.", "These are the figures of the magnetic order that is given, and can change much with that order. The plasma energy and colour can be far off if the moments are false.", "The lowest plasmon is taken as the first energy at which ε₁ rises through zero with an ε₂ under 2, or under 5 if that zero is sharp. The strongest peak of energy loss can lie far higher. Over 8 eV ε₁ often grazes zero, so the plasmon can be many eV wide, and another zero could have counted. Its energy hasn't been tested against measurement.", "The remaining notes are on the crystal's structure and ground state.", "r²SCAN puts the magnetic metals Cr, Fe and Co too low in energy beside many of their compounds, so one that has been made can seem unstable, most of all where that element is among its competing phases.", "r²SCAN can give a metal moments that are too large, or that the real one lacks, and can choose the wrong order."], "values": {"unscreened_plasma_energy_of_free_electrons_eV": 2.28, "least_unscreened_plasma_energy_over_polarisations_eV": 1.94, "polarisation_of_plasmon_and_onset": "along c", "lowest_plasmon_eV": 15.8, "interband_onset_eV": null, "reflectance_percent": {"450 nm": 58, "550 nm": 57, "633 nm": 54, "650 nm": 54}, "permittivity_at_633_nm": {"ε1": 6.4, "ε2": 26}, "dip_in_reflectance": {"wavelength_nm": 630, "reflectance_percent": 54}, "interband_ε2": {"0.5 eV": 39, "0.75 eV": 42, "1 eV": 50, "1.25 eV": 40, "1.5 eV": 32, "2 eV": 26, "3 eV": 20, "5 eV": 7.4}, "colour_CIELAB": {"L*": 80, "a*": -2, "b*": -1, "C*": 3}, "sunlight_absorbed_by_an_opaque_piece_percent": 41, "daylight_through_a_10_nm_film_percent": 15, "width_of_hyperbolic_range_eV": 0.0, "absorption_of_a_small_sphere_in_water_um2_per_um3": {"400 to 700 nm": 11, "700 to 1350 nm": 3.8}, "mean_interband_ε2_from_800_to_2500_nm": 41}, "structure": {"cell": {"a": 3.203, "b": 4.039, "c": 3.917}, "sites": [["Ti", "1a", 0, 0, 0], ["Fe", "1f", 0.5, 0.5, 0], ["Co", "1d", 0.5, 0, 0.5], ["Zn", "1g", 0, 0.5, 0.5]], "relaxed_in": "r²SCAN", "starting_structure": "a calculated one from the Alexandria database"}, "ground_state": {"method": "r²SCAN", "program": "dft", "energy_above_hull_meV_per_atom": 169, "magnetic_order": "antiferromagnetic"}, "notes_on_the_results": {"notes": ["The free electrons' plasma energy is 2.28 eV (1.9 along a, 2.3 along b and 2.6 along c). The plasmon is given for light polarised along c, where the crystal conducts best. That polarisation's ε₁ first rises through zero at 0.49 eV, but with an ε₂ of 39 that is too damped to count as a plasmon. The lowest zero that is sharp, or has little loss, is the plasmon at 15.80 eV.", "Up to 8 eV, the mean ε₂ of the transitions between bands has a local peak of 51 at 1.0 eV. For light polarised along c, the ε₂ of the transitions between bands is already over 1 at 0.3 eV, the lowest energy that is looked at, so no onset is given. A clear window, in which it stays under 1 just above the plasmon, is looked for only where the plasmon lies under 5 eV.", "At 633 nm, depending on the polarisation, it reflects 58% along a, 56% along b and 49% along c, a contrast of 9 points.", "The absorption of a small sphere of it in water has no strong, clear peak between 0.5 and 5 eV, but rises to 73 μm² per μm³ by 5 eV. The sphere's plasmon needs ε₁ near −3.5 and a small ε₂.", "From 2.25 eV to 2.63 eV, ε₁ is negative for one polarisation and positive for another, and that is the widest of several such stretches. But to count as hyperbolic it has to be larger in size than ε₂ in both, and no such range is 0.05 eV wide. Within that stretch it comes nearest at 2.39 eV, where ε is 3.3 + 32i along a, −4.4 + 26i along b and 4.3 + 25i along c."]}, "run_times": {"this_property": ["r²SCAN single point with independent-particle optics (8 atoms, 900 k-points, 450-point k-mesh for the optics, 121 bands, k·p interpolation between the k-points, spin-polarised): 1.7 min on 16 vCPUs (Intel Xeon)."]}}